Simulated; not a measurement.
{"material": "amorphous B₂O₃ on monolayer WS₂", "family": "amorphous insulators on monolayer channels", "design": {"channel": "WS2", "host": "B", "guest": null, "share": 0.4, "nitrogen": 0}, "what": "one periodic stack of amorphous B₂O₃ and monolayer WS₂, with two interfaces", "formula": "W12B58H8O91S24", "method": "A stack is periodic, with one perfect trigonal prismatic sheet of 12 formula units between the two faces of a film of the insulator. The film was melted and quenched alone by the learned potential PET-MAD, with every mass set to 25 u, and four hydrogens on each face, which extra anions balance (two H₂O in an oxide). Restraints kept it within 21 Å, the anions apart, and each hydrogen on an anion near its face. That potential, with D3's dispersion, laid the sheet on the film and set the stack's height. Then r²SCAN+rVV10 relaxed its atoms for up to about eight steps at Γ, and r²SCAN at one other k-point lined up the sheet and the film's middle by the potentials at their atoms. The insulator's edges are medians over 6 cells of the glass alone, which PET-MAD quenched and r²SCAN relaxed. They are from PBE0 with 1/ε∞ of exact exchange, in one snapshot of PET-MAD's zero-point and 300 K vibrations. The sheet is cut from the 2H crystal, as r²SCAN+rVV10 relaxes that. Its edges are the free sheet's in HSE06, each moved as spin–orbit coupling moves r²SCAN's. The code is our DFT code, but for the crystal, the spin–orbit shifts and the glass's ε∞, which are VASP's. VASP is version 6.6.1, in our patched build r9 for the channel, and its unpatched build for the permittivity. Stacks and cells of the glass are tested by their structures, with limits of our own, and those that fail are left out of the means. A stack fails if its film flew apart in the melt, if its film is polarised, if it holds a molecule of N₂, or if it partly crystallised. A cell of the glass fails for either of the last two reasons, and also counts as partly crystallised if neighbouring cations' bond-order vectors q₆ overlap by over 0.5 on average. One with a bond between two anions is also run in r²SCAN on 2×2×2 k-points, and fails unless it has a gap of at least 0.5 eV there. Any that fail several tests are counted under only one. The method's own check against measurements was made without these tests. A film counts as polarised if its ions' formal charges, such as −2 for O, add up to a dipole of over 15 e Å, or if its potential varies by over 1 eV with depth. That potential is r²SCAN's at the atoms, less the bulk glass's, averaged over each of six layers 3 Å deep, and without the part that the two surfaces share in the median of this design's films. In 2 of the 6 cells of the glass that count, the relaxation stopped with a force of over 0.1 eV/Å left. The largest is 0.24 eV/Å. In 1 of the 6 cells of the glass that count, the conduction edge passes over a different number of empty levels in the snapshot than at rest, so its shift with the vibrations is partly a change of level.", "check_against_measurements": {"summary": "This method failed its check, against 20 barriers for holes by photoemission on MoS₂ and WS₂ of one or more layers. A change of insulator was 1.31 eV off (root mean square), where 0.5 was allowed and predicting no change gives 1.28. The values were 1.0 eV off, and the worst, one each of TiO₂ and ZnO, 2.5 eV. Three changes of channel on silica were 0.95 eV off, against 0.57. Six conduction edges by internal photoemission were from 0.4 eV too low to 1.4 eV too high. These figures are from before hydrogen was tethered to the anions in the melt. The channel's gap, which the barrier for electrons subtracts, is unchecked, as are the density, the permittivity and the bonds.", "properties": {}}, "caveats": ["A stack has a gap if r²SCAN gives it over 0.3 eV at its one k-point. The others are averaged in, and the mean is unsound if they are the majority.", "By our own rule, a cell is partly crystallised if its cations' strongest Bragg peak is over half a perfect crystal's. Glassy ones have 0.15 to 0.4 of it, and some lie between.", "The hybrid's gaps of these glasses can miss those of real films by about 2 eV either way. Silica's is 9.9 eV against a measured 8.9 (Afanas'ev and Stesmans, 2000).", "The quick quench leaves defects in some films, such as molecules of water, or silicon with under four anions."], "caution": "Some of these results are doubtful; see the notes after them.", "this_stack": {"electron_barrier_ev": 3.221, "hole_barrier_ev": 5.072, "r2scan_gap_at_one_k_point_ev": 2.476}, "mean_of_all_stacks": {"electron_barrier_ev": 3.292, "hole_barrier_ev": 5.002, "percent_with_a_gap": 100.0}, "stacks_in_the_mean": "9 of 16", "partly_crystallised": false, "strongest_bragg_peak_of_the_cations": 0.143, "closest_pair_across_without_hydrogen": {"atoms": "S–O", "angstrom": 2.91}, "hydrogens_on_no_anion": 0, "oxygens_with_two_or_more_hydrogens": 1, "quench_ps": 14.1, "structure_from_learned_potential": {"lattice_angstrom": [[10.97, 0.0, 0.0], [-5.485, 9.5, 0.0], [0.0, 0.0, 28.083]], "sites_fractional": [["W", 0.1622, 0.6642, 0.0592], ["S", 0.8286, 0.3294, 0.0039], ["S", 0.8294, 0.3323, 0.1155], ["W", 0.329, 0.9974, 0.0597], ["S", 0.9957, 0.6633, 0.003], ["S", 0.9952, 0.6652, 0.1144], ["W", 0.1626, 0.165, 0.0596], ["S", 0.829, 0.8321, 0.0027], ["S", 0.8301, 0.8306, 0.1127], ["W", 0.3286, 0.4973, 0.059], ["S", 0.9964, 0.1661, 0.0044], ["S", 0.9954, 0.1638, 0.1154], ["W", 0.4948, 0.83, 0.0594], ["S", 0.1615, 0.497, 0.0034], ["S", 0.1634, 0.4988, 0.1152], ["W", 0.496, 0.3315, 0.0596], ["S", 0.1646, 0.9999, 0.0034], ["S", 0.1613, 0.9971, 0.1147], ["W", 0.6617, 0.6636, 0.0584], ["S", 0.329, 0.3301, 0.0038], ["S", 0.3293, 0.3321, 0.1152], ["W", 0.8298, 0.9986, 0.059], ["S", 0.4952, 0.6646, 0.0031], ["S", 0.4956, 0.6635, 0.1142], ["W", 0.663, 0.1642, 0.0603], ["S", 0.3295, 0.8318, 0.0037], ["S", 0.3287, 0.8306, 0.1152], ["W", 0.8292, 0.4976, 0.0591], ["S", 0.4969, 0.1641, 0.0048], ["S", 0.4956, 0.1644, 0.1155], ["W", 0.9968, 0.8312, 0.058], ["S", 0.6624, 0.4966, 0.0032], ["S", 0.6634, 0.4998, 0.1147], ["W", 0.996, 0.3314, 0.0599], ["S", 0.6615, 0.9979, 0.0046], ["S", 0.6627, 0.9959, 0.1152], ["O", 0.8567, 0.0424, 0.3354], ["B", 0.9878, 0.2272, 0.6179], ["O", 0.7065, 0.6377, 0.5591], ["B", 0.4372, 0.4286, 0.2644], ["O", 0.2874, 0.8216, 0.2612], ["O", 0.8572, 0.9523, 0.6688], ["O", 0.2147, 0.5468, 0.5712], ["O", 0.3677, 0.9307, 0.5685], ["O", 0.1347, 0.8939, 0.4456], ["O", 0.0703, 0.1408, 0.8049], ["B", 0.8735, 0.2105, 0.7545], ["B", 0.1589, 0.6668, 0.4012], ["O", 0.7215, 0.7234, 0.6365], ["B", 0.7487, 0.8173, 0.6725], ["B", 0.7566, 0.3575, 0.7484], ["O", 0.8192, 0.6165, 0.2622], ["B", 0.3209, 0.0013, 0.7647], ["B", 0.3642, 0.4375, 0.3905], ["B", 0.5238, 0.1484, 0.8946], ["O", 0.6786, 0.0845, 0.3051], ["O", 0.4023, 0.273, 0.4794], ["B", 0.8872, 0.0764, 0.6896], ["O", 0.4168, 0.395, 0.8905], ["O", 0.2151, 0.5832, 0.2452], ["B", 0.6008, 0.7454, 0.2383], ["O", 0.0113, 0.3497, 0.5986], ["B", 0.6908, 0.6936, 0.4537], ["O", 0.6561, 0.7714, 0.7102], ["B", 0.3388, 0.5822, 0.2473], ["O", 0.4385, 0.6954, 0.5369], ["B", 0.9516, 0.0085, 0.8051], ["O", 0.866, 0.4855, 0.7619], ["O", 0.5312, 0.8177, 0.8796], ["B", 0.0794, 0.2693, 0.8048], ["O", 0.5733, 0.0431, 0.5197], ["O", 0.0677, 0.5758, 0.627], ["B", 0.4155, 0.7454, 0.8516], ["B", 0.2774, 0.5378, 0.3785], ["O", 0.5863, 0.1544, 0.4462], ["O", 0.6281, 0.3419, 0.7381], ["B", 0.5568, 0.8108, 0.713], ["O", 0.9989, 0.1287, 0.5921], ["B", 0.1842, 0.6894, 0.2504], ["O", 0.5793, 0.9486, 0.5948], ["O", 0.9693, 0.0787, 0.9043], ["O", 0.877, 0.494, 0.8877], ["O", 0.9496, 0.8936, 0.7863], ["B", 0.9693, 0.4535, 0.8688], ["B", 0.3996, 0.8313, 0.7728], ["B", 0.737, 0.5039, 0.4228], ["O", 0.1064, 0.5339, 0.8582], ["O", 0.8794, 0.3065, 0.8669], ["O", 0.2576, 0.1276, 0.4168], ["B", 0.098, 0.4912, 0.5996], ["B", 0.4742, 0.3913, 0.5068], ["O", 0.4968, 0.1337, 0.2814], ["O", 0.7152, 0.8419, 0.2664], ["O", 0.0186, 0.0276, 0.432], ["O", 0.4643, 0.7047, 0.2425], ["O", 0.4331, 0.1364, 0.7709], ["O", 0.0212, 0.6292, 0.4024], ["B", 0.3498, 0.653, 0.5753], ["O", 0.3487, 0.9007, 0.7472], ["B", 0.7914, 0.8361, 0.2271], ["O", 0.7373, 0.0283, 0.9008], ["B", 0.4875, 0.6302, 0.5075], ["B", 0.8492, 0.0321, 0.8781], ["O", 0.6479, 0.2777, 0.8943], ["O", 0.4315, 0.4879, 0.5099], ["O", 0.6565, 0.3762, 0.2777], ["O", 0.9981, 0.9898, 0.5302], ["B", 0.8055, 0.0895, 0.2984], ["O", 0.8373, 0.9884, 0.8318], ["O", 0.047, 0.6598, 0.2422], ["O", 0.4098, 0.2933, 0.2724], ["O", 0.7484, 0.3959, 0.4408], ["O", 0.856, 0.0849, 0.7364], ["O", 0.6716, 0.5598, 0.4493], ["O", 0.3629, 0.1151, 0.6119], ["B", 0.9796, 0.0987, 0.5445], ["O", 0.0201, 0.728, 0.7723], ["B", 0.723, 0.2633, 0.4495], ["O", 0.1858, 0.3746, 0.8312], ["O", 0.3993, 0.7164, 0.6189], ["B", 0.4715, 0.1831, 0.6434], ["B", 0.5073, 0.9745, 0.5604], ["O", 0.3462, 0.6017, 0.8546], ["B", 0.5187, 0.2666, 0.2782], ["O", 0.5729, 0.3925, 0.5374], ["B", 0.7845, 0.3471, 0.8849], ["O", 0.1651, 0.9466, 0.5687], ["B", 0.7891, 0.7298, 0.5949], ["B", 0.5084, 0.0551, 0.4792], ["B", 0.5023, 0.2191, 0.7328], ["O", 0.9527, 0.2013, 0.6653], ["O", 0.3717, 0.812, 0.8205], ["O", 0.5757, 0.5376, 0.2655], ["O", 0.838, 0.4123, 0.6602], ["O", 0.7668, 0.2373, 0.7486], ["B", 0.6742, 0.5002, 0.5629], ["O", 0.7558, 0.4777, 0.5949], ["B", 0.2094, 0.5031, 0.8468], ["O", 0.9737, 0.6077, 0.321], ["O", 0.2108, 0.6083, 0.3692], ["B", 0.9273, 0.9752, 0.3318], ["O", 0.635, 0.0972, 0.2238], ["O", 0.8323, 0.2455, 0.4616], ["B", 0.9456, 0.6276, 0.2756], ["O", 0.1903, 0.9755, 0.7758], ["O", 0.401, 0.1473, 0.8968], ["B", 0.2996, 0.9993, 0.5832], ["O", 0.544, 0.8852, 0.6757], ["O", 0.7901, 0.5551, 0.378], ["O", 0.5907, 0.7132, 0.4756], ["B", 0.6863, 0.5118, 0.2698], ["B", 0.5976, 0.9588, 0.8904], ["O", 0.3674, 0.9772, 0.4733], ["B", 0.9546, 0.6147, 0.7429], ["O", 0.6777, 0.742, 0.1983], ["O", 0.9295, 0.8141, 0.5903], ["O", 0.4337, 0.1786, 0.6899], ["B", 0.8588, 0.1418, 0.4757], ["B", 0.8784, 0.9468, 0.4421], ["B", 0.6028, 0.1039, 0.2707], ["B", 0.9264, 0.5975, 0.3664], ["O", 0.891, 0.1503, 0.2606], ["B", 0.5069, 0.8487, 0.6293], ["O", 0.2571, 0.4445, 0.4158], ["B", 0.1347, 0.0135, 0.4326], ["B", 0.252, 0.8801, 0.4501], ["O", 0.4793, 0.78, 0.7536], ["O", 0.5177, 0.021, 0.894], ["O", 0.3322, 0.4542, 0.2524], ["O", 0.9422, 0.1721, 0.5151], ["B", 0.9643, 0.5392, 0.6601], ["O", 0.8128, 0.8039, 0.4373], ["B", 0.0556, 0.8651, 0.7768], ["O", 0.4241, 0.3602, 0.3997], ["O", 0.3858, 0.532, 0.3532], ["O", 0.8061, 0.0154, 0.4527], ["O", 0.6092, 0.252, 0.6294], ["O", 0.2533, 0.7652, 0.4316], ["O", 0.9925, 0.9116, 0.3314], ["B", 0.3592, 0.2517, 0.4333], ["O", 0.9301, 0.9073, 0.2198], ["B", 0.032, 0.9184, 0.5637], ["B", 0.7315, 0.3774, 0.6282], ["O", 0.9925, 0.6339, 0.6958], ["O", 0.9936, 0.3008, 0.7788], ["H", 0.959, 0.8773, 0.1919], ["H", 0.8446, 0.1701, 0.2351], ["H", 0.5759, 0.1099, 0.2014], ["H", 0.2542, 0.8868, 0.2669], ["H", 0.3525, 0.3885, 0.8657], ["H", 0.4968, 0.4881, 0.8876], ["H", 0.0496, 0.0894, 0.8869], ["H", 0.4143, 0.2431, 0.8957]]}, "structure_after_r2scan": {"lattice_angstrom": [[10.97, 0.0, 0.0], [-5.485, 9.5, 0.0], [0.0, 0.0, 28.083]], "sites_fractional": [["W", 0.1764, 0.613, 0.063], ["S", 0.8435, 0.2793, 0.0073], ["S", 0.8428, 0.2802, 0.1192], ["W", 0.343, 0.9462, 0.0634], ["S", 0.0101, 0.6129, 0.0069], ["S", 0.0097, 0.6128, 0.1187], ["W", 0.1771, 0.1133, 0.0641], ["S", 0.8432, 0.7804, 0.0073], ["S", 0.845, 0.7794, 0.1185], ["W", 0.3429, 0.4463, 0.0632], ["S", 0.0115, 0.1136, 0.0085], ["S", 0.0097, 0.1134, 0.1199], ["W", 0.5101, 0.78, 0.0635], ["S", 0.1761, 0.4458, 0.0072], ["S", 0.1768, 0.447, 0.1193], ["W", 0.5097, 0.2803, 0.0634], ["S", 0.1774, 0.9477, 0.0075], ["S", 0.176, 0.9452, 0.1195], ["W", 0.6763, 0.6132, 0.0633], ["S", 0.3423, 0.2789, 0.0077], ["S", 0.344, 0.2809, 0.1197], ["W", 0.8435, 0.9469, 0.0636], ["S", 0.5096, 0.6134, 0.0074], ["S", 0.509, 0.6124, 0.1191], ["W", 0.6766, 0.1132, 0.0632], ["S", 0.3437, 0.7802, 0.0074], ["S", 0.3429, 0.7793, 0.1193], ["W", 0.8432, 0.4467, 0.0629], ["S", 0.5093, 0.1129, 0.0076], ["S", 0.5098, 0.1133, 0.1191], ["W", 0.0106, 0.7796, 0.0628], ["S", 0.6759, 0.4467, 0.0072], ["S", 0.677, 0.447, 0.1192], ["W", 0.01, 0.28, 0.0636], ["S", 0.677, 0.9463, 0.0076], ["S", 0.6766, 0.9476, 0.1191], ["O", 0.8767, 0.0835, 0.3323], ["B", 0.0087, 0.2226, 0.63], ["O", 0.7405, 0.6585, 0.5558], ["B", 0.4388, 0.4252, 0.2565], ["O", 0.2875, 0.8268, 0.2516], ["O", 0.8801, 0.9444, 0.6765], ["O", 0.2361, 0.5587, 0.5708], ["O", 0.362, 0.9808, 0.5689], ["O", 0.1426, 0.9601, 0.4423], ["O", 0.0398, 0.1074, 0.8089], ["B", 0.8565, 0.1923, 0.7564], ["B", 0.176, 0.7388, 0.3952], ["O", 0.7465, 0.7291, 0.6348], ["B", 0.761, 0.8162, 0.6719], ["B", 0.7493, 0.3486, 0.7499], ["O", 0.819, 0.6081, 0.2531], ["B", 0.3142, 0.9968, 0.7673], ["B", 0.3842, 0.5083, 0.3853], ["B", 0.4785, 0.1228, 0.8864], ["O", 0.6876, 0.108, 0.3034], ["O", 0.4177, 0.3285, 0.4715], ["B", 0.8979, 0.0646, 0.6974], ["O", 0.4358, 0.4064, 0.8962], ["O", 0.2203, 0.5854, 0.2431], ["B", 0.6081, 0.7617, 0.2429], ["O", 0.1065, 0.3519, 0.6141], ["B", 0.7083, 0.7431, 0.4517], ["O", 0.6506, 0.7701, 0.703], ["B", 0.3445, 0.5852, 0.2467], ["O", 0.4479, 0.7346, 0.5348], ["B", 0.9308, 0.9719, 0.8127], ["O", 0.8618, 0.4776, 0.7607], ["O", 0.4961, 0.7968, 0.8695], ["B", 0.0533, 0.2376, 0.8095], ["O", 0.5702, 0.0963, 0.5213], ["O", 0.0531, 0.5366, 0.6209], ["B", 0.3763, 0.708, 0.8456], ["B", 0.3017, 0.6129, 0.3749], ["O", 0.5906, 0.209, 0.4469], ["O", 0.6223, 0.338, 0.7409], ["B", 0.5603, 0.8206, 0.7072], ["O", 0.9357, 0.1159, 0.5989], ["B", 0.1869, 0.6899, 0.2446], ["O", 0.5701, 0.986, 0.5935], ["O", 0.9254, 0.0957, 0.9062], ["O", 0.8462, 0.4433, 0.9048], ["O", 0.9378, 0.8615, 0.7931], ["B", 0.9297, 0.4145, 0.8744], ["B", 0.3828, 0.8134, 0.7666], ["B", 0.7533, 0.5547, 0.4173], ["O", 0.0696, 0.4907, 0.8683], ["O", 0.8262, 0.286, 0.8547], ["O", 0.2571, 0.1924, 0.4112], ["B", 0.1303, 0.482, 0.6025], ["B", 0.4938, 0.4349, 0.5027], ["O", 0.4891, 0.1265, 0.2764], ["O", 0.7172, 0.8317, 0.2767], ["O", 0.0221, 0.0903, 0.4331], ["O", 0.4692, 0.7087, 0.2465], ["O", 0.4226, 0.1343, 0.7725], ["O", 0.0377, 0.6993, 0.3963], ["B", 0.3609, 0.6798, 0.5736], ["O", 0.3496, 0.9053, 0.7465], ["B", 0.7988, 0.8483, 0.2358], ["O", 0.6901, 0.0141, 0.8923], ["B", 0.504, 0.6735, 0.5065], ["B", 0.8103, 0.0158, 0.8786], ["O", 0.6057, 0.245, 0.8956], ["O", 0.4585, 0.5345, 0.5119], ["O", 0.6554, 0.3674, 0.2684], ["O", 0.9639, 0.0136, 0.5305], ["B", 0.8109, 0.109, 0.2942], ["O", 0.8139, 0.9435, 0.8391], ["O", 0.0478, 0.6521, 0.2365], ["O", 0.4089, 0.2897, 0.2656], ["O", 0.7647, 0.4447, 0.4336], ["O", 0.8315, 0.0634, 0.7385], ["O", 0.6906, 0.6104, 0.4456], ["O", 0.3361, 0.1462, 0.616], ["B", 0.9335, 0.1093, 0.5502], ["O", 0.0255, 0.722, 0.7617], ["B", 0.7293, 0.3133, 0.4484], ["O", 0.1519, 0.3367, 0.8388], ["O", 0.4042, 0.748, 0.6167], ["B", 0.4497, 0.2016, 0.6461], ["B", 0.5004, 0.0207, 0.5608], ["O", 0.3098, 0.5689, 0.8582], ["B", 0.5164, 0.2606, 0.2709], ["O", 0.5878, 0.4195, 0.5313], ["B", 0.742, 0.3128, 0.8862], ["O", 0.1715, 0.0203, 0.5564], ["B", 0.8166, 0.7478, 0.5927], ["B", 0.5099, 0.1126, 0.4803], ["B", 0.4916, 0.2216, 0.7356], ["O", 0.9865, 0.1947, 0.6777], ["O", 0.324, 0.7512, 0.8092], ["O", 0.5779, 0.5311, 0.2543], ["O", 0.8231, 0.3821, 0.6541], ["O", 0.756, 0.2272, 0.7486], ["B", 0.6882, 0.5167, 0.5604], ["O", 0.7501, 0.4785, 0.5953], ["B", 0.1731, 0.464, 0.8537], ["O", 0.988, 0.6615, 0.3152], ["O", 0.227, 0.6749, 0.3652], ["B", 0.9524, 0.0216, 0.3339], ["O", 0.5938, 0.0261, 0.2276], ["O", 0.8324, 0.2895, 0.464], ["B", 0.9496, 0.6387, 0.2686], ["O", 0.183, 0.962, 0.7818], ["O", 0.36, 0.13, 0.8866], ["B", 0.2907, 0.0487, 0.5804], ["O", 0.5619, 0.9102, 0.6723], ["O", 0.8032, 0.6064, 0.3724], ["O", 0.6086, 0.7592, 0.4756], ["B", 0.6862, 0.5029, 0.2593], ["B", 0.5528, 0.9372, 0.8794], ["O", 0.369, 0.0383, 0.4739], ["B", 0.9534, 0.5986, 0.7378], ["O", 0.6907, 0.784, 0.2019], ["O", 0.9541, 0.8457, 0.5869], ["O", 0.4195, 0.1944, 0.6933], ["B", 0.8439, 0.1786, 0.4802], ["B", 0.8829, 0.9993, 0.4425], ["B", 0.5891, 0.0865, 0.2696], ["B", 0.9407, 0.6562, 0.3603], ["O", 0.8798, 0.1442, 0.252], ["B", 0.5112, 0.8814, 0.627], ["O", 0.3075, 0.5452, 0.4166], ["B", 0.1388, 0.0772, 0.4289], ["B", 0.2605, 0.9479, 0.4464], ["O", 0.4746, 0.7791, 0.746], ["O", 0.4669, 0.9938, 0.8784], ["O", 0.3345, 0.4549, 0.2486], ["O", 0.901, 0.1942, 0.5249], ["B", 0.9537, 0.5048, 0.6551], ["O", 0.8268, 0.8576, 0.4352], ["B", 0.0497, 0.8479, 0.7783], ["O", 0.4331, 0.4205, 0.3928], ["O", 0.3858, 0.5831, 0.3446], ["O", 0.803, 0.0586, 0.4545], ["O", 0.583, 0.2572, 0.6286], ["O", 0.2707, 0.8419, 0.4244], ["O", 0.0221, 0.9641, 0.34], ["B", 0.3678, 0.3126, 0.4265], ["O", 0.9387, 0.909, 0.232], ["B", 0.0303, 0.9584, 0.5582], ["B", 0.7154, 0.3692, 0.6259], ["O", 0.9875, 0.6007, 0.6906], ["O", 0.9769, 0.2765, 0.7811], ["H", 0.9698, 0.9119, 0.1997], ["H", 0.8267, 0.1544, 0.2265], ["H", 0.5129, 0.0011, 0.2078], ["H", 0.2499, 0.8886, 0.2562], ["H", 0.4103, 0.4667, 0.8789], ["H", 0.5335, 0.4645, 0.9043], ["H", 0.0104, 0.0965, 0.8973], ["H", 0.3794, 0.2273, 0.8895]]}, "definitions": "The barrier for holes is the channel's valence edge less the insulator's, and that for electrons is the insulator's conduction edge less the channel's. By our own rule, the glass's valence edge passes over one filled level for every 20 anions, which in oxides usually puts it 0.2 to 0.7 eV under the highest, and with nitrogen can put it further. Its conduction edge passes over up to as many empty levels that are spread over fewer than ten atoms.", "notes_on_the_results": {"caveats": ["The barriers rest on the dipoles of the film's faces, which the potential and the assumed amount of hydrogen set, and the standard errors leave that out. The potential feels no long-range field, and nothing keeps a film unpolarised. So a stack's barriers are for the film's middle, between faces whose own can differ by up to 1 eV in the stacks that count. An insulator that is grown on a sheet may meet it quite differently, and its screening of the sheet's gap isn't included."]}, "run_times": ["r²SCAN and HSE06 on the channel in our DFT code, 2 runs (3 to 12 atoms): 22 to 28 s each on 16 vCPUs (AMD EPYC, Intel Xeon).", "melt, quench and vibrations of the glass with PET-MAD, 6 runs (130 atoms): 1,594 to 1,760 s each on 4 vCPUs (Intel Xeon).", "r²SCAN relaxation of the glass in our DFT code, 6 runs (130 atoms): 505 to 1,236 s each on 16 vCPUs (AMD EPYC, Intel Xeon).", "levels of the glass in our DFT code, once with HSE06 and twice with dielectric-dependent PBE0, 6 runs (130 atoms): 222 to 370 s each on 16 vCPUs (AMD EPYC, Intel Xeon).", "melt and quench of the film with PET-MAD, 16 runs (157 atoms): 2,784 to 7,481 s each on 4 vCPUs (AMD EPYC).", "relaxation of the sheet on the film with PET-MAD and D3, 16 runs (193 atoms): 373 to 783 s each on 4 vCPUs (AMD EPYC, Intel Xeon).", "r²SCAN+rVV10 relaxation of the stack in our DFT code, 16 runs (193 atoms): 59 to 143 s each on 16 vCPUs (AMD EPYC, Intel Xeon)."]}